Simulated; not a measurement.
{"formula": "K2Y2NpSe6", "space_group": "C2/m", "property": "Bader charges", "method": {"name": "r²SCAN+rVV10, with Bader's analysis of the density", "program": "our DFT code", "known_error": "In our tests on over 100 crystals, our DFT code's and VASP's mean charges of an element differed by 0.01 e in the median, and by about 0.3 e at most, in perchlorates, where our DFT code's match a calculation with all the electrons."}, "notes": ["A Bader charge is not an oxidation state: in a salt it's usually smaller, and in an alloy it also counts how the atoms share the space.", "Our own script averages the atoms' charges, and gives any maximum of the density on a bond between two like atoms of a non-metal or metalloid to those atoms.", "The values leave out spin–orbit coupling.", "The remaining notes are on the crystal's structure and ground state.", "A partly filled 5f shell has several states in r²SCAN, and a calculation can end in one that is up to 0.1 eV per atom above the lowest, with another gap and another ranking of the magnetic orders.", "The ground state's moments on neptunium are the spins alone, without the orbital moments that spin–orbit coupling brings. The real moments on neptunium, and their order, may be quite different, or they may vanish.", "r²SCAN puts the filled 5f levels of neptunium too high and the empty ones too low, so the real gap may be much wider than r²SCAN's.", "With spin–orbit coupling a gap in r²SCAN+rVV10 is usually too narrow, so it needn't be nearer the real one than the gap without.", "r²SCAN+rVV10 can choose the wrong magnetic order, or give one to a crystal that really has none."], "caution": "The crystal's structure or ground state is in some doubt; see the notes after the results.", "structure": {"cell": {"a": 7.175, "b": 12.411, "c": 8.04, "beta": 107.49}, "sites": [["K", "4g", 0, 0.1684, 0], ["Y", "4h", 0, 0.3335, 0.5], ["Np", "2c", 0, 0, 0.5], ["Se", "4i", 0.2602, 0, 0.296], ["Se", "8j", 0.2335, 0.1647, 0.7044]], "relaxed_in": "r²SCAN+rVV10", "starting_structure": "a calculated one from the Alexandria database"}, "values": {"mean_charges_e": {"K": 0.82, "Y": 1.97, "Np": 1.92, "Se": -1.25}, "mean_basin_volumes_Å3": {"K": 22.2, "Y": 15.2, "Np": 20.2, "Se": 39.7}}, "ground_state": {"method": "r²SCAN+rVV10", "program": "our DFT code", "energy_above_hull_meV_per_atom": 22, "magnetic_order": "antiferromagnetic"}, "notes_on_the_results": {"notes": ["The basins leave out 2% of the cell, where the density is under 0.001 electrons per bohr³.", "The remaining notes are on the crystal's structure and ground state.", "The ground state's band edges weren't searched for again with spin–orbit coupling, so its gap with that may be too wide."]}, "run_times": {"this_property": ["Our DFT code, r²SCAN+rVV10 single point with Bader charges (22 atoms, 64 k-points, spin-polarised): 2.5 min on 16 vCPUs (Intel Xeon)."]}}